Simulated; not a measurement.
{"series": "A molecule breaks one of a surface atom's bonds (the etchant: HX; the proton's relay: H₂O; the surface: α-cristobalite SiO₂(101) with 4.9 X per nm²; the site: 1; the bond: to *O (a back bond); the atom's end groups: X; the atom's bonds to the solid: 3)", "what_changes": "the halogen X", "about": "These values are gathered from the members' own records, and the series may have further members that aren't given here. A pair of members is compared in the methods that have both. The methods disagree on it if two put it in opposite orders, each by more than any stated margin, and it's otherwise too close to tell if one is within that margin. Signs are counted likewise. A percentage is null where the mean size is within the margin. Agreement between methods doesn't show that they're right.", "quantities": [{"quantity": "the barrier from the lowest earlier minimum on the surface to the saddle, in eV", "methods_and_checks": ["Plane-wave PAW DFT on slabs in VASP 6.6.1, with no zero-point terms. A learned potential proposed the structures, r²SCAN+rVV10 converged them, and any other method is a single point on those. Where 17 saddles from the same search were set against experiments, mostly for small molecules on silicon and metals, r²SCAN+rVV10's energy from the gas was off by 0.38 eV on average (70% of their mean size), and too low in 16. Against seven measured activation energies of eliminations from silanes, halodisilanes and germanes in the gas, r²SCAN+rVV10 with zero-point terms was off by 0.18 eV on average (8%), and missed our mark on the changes between like reactions (0.28 eV off, or about 100% of their mean size). On those molecules ωB97M-V (7%) and CCSD(T) (5%) met our marks. The highest step of one atom's removal didn't predict the measured activation energies of eight whole etches of Si and SiO₂, and missed our mark. Three of those, all by halogens or their atoms, had a stage for which no path to a stable product was found, and the other five were off by 0.8 eV on average (about 80%). These checks, and any counts of repeated searches, are from calculations in our DFT code, another code. The quickest 26 of 28 steps that were searched afresh in both codes had the same sort of outcome, though in one a search found only a part of the path. Their r²SCAN+rVV10 barriers and other energies differed by a mean 0.018 eV (under 2%), and by at most 0.05 eV but for two reaction energies (0.13 and 0.28 eV), whose searches probably found different products. The other 2 weren't compared. RPBE has no dispersion term, so can put a state that dispersion binds, as it does a large adsorbed molecule, far too high. The methods' agreement is therefore also counted without it. A value “on a cluster” is a hybrid's on the slab, corrected to the named method on a cluster that is cut from it, and so isn't independent of that hybrid's."], "members": [{"member": "F", "r²SCAN+rVV10": 0.75, "CCSD(T) on a cluster": 0.91, "HSE06-D3(BJ)": 0.84, "rev-vdW-DF2": 0.71, "RPBE": 0.99, "ωB97M-V on a cluster": 0.81}, {"member": "Cl", "r²SCAN+rVV10": 1.54, "CCSD(T) on a cluster": 1.7, "HSE06-D3(BJ)": 1.56, "rev-vdW-DF2": 1.52, "RPBE": 2.1, "ωB97M-V on a cluster": 1.58}], "agreement": {"margin": 0.03, "all methods but CCSD(T) on a cluster and RPBE and ωB97M-V on a cluster": {"on_each_member's_sign": {"agree": 2, "disagree": 0}, "on_each_pair's_order": {"agree": 1, "disagree": 0}}, "all methods": {"on_each_member's_sign": {"agree": 2, "disagree": 0}, "on_each_pair's_order": {"agree": 1, "disagree": 0}}, "HSE06-D3(BJ) against r²SCAN+rVV10": {"on_each_member's_sign": {"agree": 2, "disagree": 0}, "on_each_pair's_order": {"agree": 1, "disagree": 0}, "mean_difference": 0.055, "mean_absolute_difference_as_percent_of_the_mean_size": 4.8, "mean_absolute_difference_in_changes_between_members_as_percent_of_their_mean_size": 8.9}, "rev-vdW-DF2 against r²SCAN+rVV10": {"on_each_member's_sign": {"agree": 2, "disagree": 0}, "on_each_pair's_order": {"agree": 1, "disagree": 0}, "mean_difference": -0.03, "mean_absolute_difference_as_percent_of_the_mean_size": 2.6, "mean_absolute_difference_in_changes_between_members_as_percent_of_their_mean_size": 2.5}, "CCSD(T) on a cluster against r²SCAN+rVV10": {"on_each_member's_sign": {"agree": 2, "disagree": 0}, "on_each_pair's_order": {"agree": 1, "disagree": 0}, "mean_difference": 0.16, "mean_absolute_difference_as_percent_of_the_mean_size": 14.0, "mean_absolute_difference_in_changes_between_members_as_percent_of_their_mean_size": 0.0}, "RPBE against r²SCAN+rVV10": {"on_each_member's_sign": {"agree": 2, "disagree": 0}, "on_each_pair's_order": {"agree": 1, "disagree": 0}, "mean_difference": 0.4, "mean_absolute_difference_as_percent_of_the_mean_size": 34.9, "mean_absolute_difference_in_changes_between_members_as_percent_of_their_mean_size": 40.5}, "ωB97M-V on a cluster against r²SCAN+rVV10": {"on_each_member's_sign": {"agree": 2, "disagree": 0}, "on_each_pair's_order": {"agree": 1, "disagree": 0}, "mean_difference": 0.05, "mean_absolute_difference_as_percent_of_the_mean_size": 4.4, "mean_absolute_difference_in_changes_between_members_as_percent_of_their_mean_size": 2.5}}}, {"quantity": "the largest rise on the whole way from the reactants to the products, any desorption included, in eV", "methods_and_checks": ["Plane-wave PAW DFT on slabs in VASP 6.6.1, with no zero-point terms. A learned potential proposed the structures, r²SCAN+rVV10 converged them, and any other method is a single point on those. Where 17 saddles from the same search were set against experiments, mostly for small molecules on silicon and metals, r²SCAN+rVV10's energy from the gas was off by 0.38 eV on average (70% of their mean size), and too low in 16. Against seven measured activation energies of eliminations from silanes, halodisilanes and germanes in the gas, r²SCAN+rVV10 with zero-point terms was off by 0.18 eV on average (8%), and missed our mark on the changes between like reactions (0.28 eV off, or about 100% of their mean size). On those molecules ωB97M-V (7%) and CCSD(T) (5%) met our marks. The highest step of one atom's removal didn't predict the measured activation energies of eight whole etches of Si and SiO₂, and missed our mark. Three of those, all by halogens or their atoms, had a stage for which no path to a stable product was found, and the other five were off by 0.8 eV on average (about 80%). These checks, and any counts of repeated searches, are from calculations in our DFT code, another code. The quickest 26 of 28 steps that were searched afresh in both codes had the same sort of outcome, though in one a search found only a part of the path. Their r²SCAN+rVV10 barriers and other energies differed by a mean 0.018 eV (under 2%), and by at most 0.05 eV but for two reaction energies (0.13 and 0.28 eV), whose searches probably found different products. The other 2 weren't compared. RPBE has no dispersion term, so can put a state that dispersion binds, as it does a large adsorbed molecule, far too high. The methods' agreement is therefore also counted without it. A value “on a cluster” is a hybrid's on the slab, corrected to the named method on a cluster that is cut from it, and so isn't independent of that hybrid's."], "members": [{"member": "F", "note": "It includes the relay's own desorption. In r²SCAN+rVV10 its surface after the step lies 0.43 eV above the lowest product found, so a better way to the gas may need up to that much less.", "r²SCAN+rVV10": 1.0, "CCSD(T) on a cluster": 0.94, "HSE06-D3(BJ)": 1.02, "rev-vdW-DF2": 1.04, "RPBE": 0.99, "ωB97M-V on a cluster": 0.93}, {"member": "Cl", "note": "It includes the relay's own desorption. In r²SCAN+rVV10 its surface after the step lies 1.04 eV above the lowest product found, so a better way to the gas may need up to that much less.", "r²SCAN+rVV10": 1.9, "CCSD(T) on a cluster": 1.94, "HSE06-D3(BJ)": 1.86, "rev-vdW-DF2": 1.86, "RPBE": 2.12, "ωB97M-V on a cluster": 1.89}], "agreement": {"margin": 0.03, "all methods but CCSD(T) on a cluster and RPBE and ωB97M-V on a cluster": {"on_each_member's_sign": {"agree": 2, "disagree": 0}, "on_each_pair's_order": {"agree": 1, "disagree": 0}}, "all methods": {"on_each_member's_sign": {"agree": 2, "disagree": 0}, "on_each_pair's_order": {"agree": 1, "disagree": 0}}, "HSE06-D3(BJ) against r²SCAN+rVV10": {"on_each_member's_sign": {"agree": 2, "disagree": 0}, "on_each_pair's_order": {"agree": 1, "disagree": 0}, "mean_difference": -0.01, "mean_absolute_difference_as_percent_of_the_mean_size": 2.1, "mean_absolute_difference_in_changes_between_members_as_percent_of_their_mean_size": 6.7}, "rev-vdW-DF2 against r²SCAN+rVV10": {"on_each_member's_sign": {"agree": 2, "disagree": 0}, "on_each_pair's_order": {"agree": 1, "disagree": 0}, "mean_difference": 0.0, "mean_absolute_difference_as_percent_of_the_mean_size": 2.8, "mean_absolute_difference_in_changes_between_members_as_percent_of_their_mean_size": 8.9}, "CCSD(T) on a cluster against r²SCAN+rVV10": {"on_each_member's_sign": {"agree": 2, "disagree": 0}, "on_each_pair's_order": {"agree": 1, "disagree": 0}, "mean_difference": -0.01, "mean_absolute_difference_as_percent_of_the_mean_size": 3.4, "mean_absolute_difference_in_changes_between_members_as_percent_of_their_mean_size": 11.1}, "RPBE against r²SCAN+rVV10": {"on_each_member's_sign": {"agree": 2, "disagree": 0}, "on_each_pair's_order": {"agree": 1, "disagree": 0}, "mean_difference": 0.105, "mean_absolute_difference_as_percent_of_the_mean_size": 7.9, "mean_absolute_difference_in_changes_between_members_as_percent_of_their_mean_size": 25.6}, "ωB97M-V on a cluster against r²SCAN+rVV10": {"on_each_member's_sign": {"agree": 2, "disagree": 0}, "on_each_pair's_order": {"agree": 1, "disagree": 0}, "mean_difference": -0.04, "mean_absolute_difference_as_percent_of_the_mean_size": 2.8, "mean_absolute_difference_in_changes_between_members_as_percent_of_their_mean_size": 6.7}}}, {"quantity": "the saddle's energy from the gas, in eV", "methods_and_checks": ["Plane-wave PAW DFT on slabs in VASP 6.6.1, with no zero-point terms. A learned potential proposed the structures, r²SCAN+rVV10 converged them, and any other method is a single point on those. Where 17 saddles from the same search were set against experiments, mostly for small molecules on silicon and metals, r²SCAN+rVV10's energy from the gas was off by 0.38 eV on average (70% of their mean size), and too low in 16. Against seven measured activation energies of eliminations from silanes, halodisilanes and germanes in the gas, r²SCAN+rVV10 with zero-point terms was off by 0.18 eV on average (8%), and missed our mark on the changes between like reactions (0.28 eV off, or about 100% of their mean size). On those molecules ωB97M-V (7%) and CCSD(T) (5%) met our marks. The highest step of one atom's removal didn't predict the measured activation energies of eight whole etches of Si and SiO₂, and missed our mark. Three of those, all by halogens or their atoms, had a stage for which no path to a stable product was found, and the other five were off by 0.8 eV on average (about 80%). These checks, and any counts of repeated searches, are from calculations in our DFT code, another code. The quickest 26 of 28 steps that were searched afresh in both codes had the same sort of outcome, though in one a search found only a part of the path. Their r²SCAN+rVV10 barriers and other energies differed by a mean 0.018 eV (under 2%), and by at most 0.05 eV but for two reaction energies (0.13 and 0.28 eV), whose searches probably found different products. The other 2 weren't compared. RPBE has no dispersion term, so can put a state that dispersion binds, as it does a large adsorbed molecule, far too high. The methods' agreement is therefore also counted without it. A value “on a cluster” is a hybrid's on the slab, corrected to the named method on a cluster that is cut from it, and so isn't independent of that hybrid's."], "members": [{"member": "F", "r²SCAN+rVV10": -0.23, "CCSD(T) on a cluster": 0.18, "HSE06-D3(BJ)": 0.01, "rev-vdW-DF2": -0.12, "RPBE": 0.69, "ωB97M-V on a cluster": 0.02}, {"member": "Cl", "r²SCAN+rVV10": 0.87, "CCSD(T) on a cluster": 1.16, "HSE06-D3(BJ)": 0.95, "rev-vdW-DF2": 0.93, "RPBE": 2.12, "ωB97M-V on a cluster": 0.99}], "agreement": {"margin": 0.03, "all methods but CCSD(T) on a cluster and RPBE and ωB97M-V on a cluster": {"on_each_member's_sign": {"agree": 1, "disagree": 0, "too_close_to_tell": 1}, "on_each_pair's_order": {"agree": 1, "disagree": 0}}, "all methods": {"on_each_member's_sign": {"agree": 1, "disagree": 1}, "on_each_pair's_order": {"agree": 1, "disagree": 0}}, "HSE06-D3(BJ) against r²SCAN+rVV10": {"on_each_member's_sign": {"agree": 1, "disagree": 0, "too_close_to_tell": 1}, "on_each_pair's_order": {"agree": 1, "disagree": 0}, "mean_difference": 0.16, "mean_absolute_difference_as_percent_of_the_mean_size": 29.1, "mean_absolute_difference_in_changes_between_members_as_percent_of_their_mean_size": 14.5}, "rev-vdW-DF2 against r²SCAN+rVV10": {"on_each_member's_sign": {"agree": 2, "disagree": 0}, "on_each_pair's_order": {"agree": 1, "disagree": 0}, "mean_difference": 0.085, "mean_absolute_difference_as_percent_of_the_mean_size": 15.5, "mean_absolute_difference_in_changes_between_members_as_percent_of_their_mean_size": 4.5}, "CCSD(T) on a cluster against r²SCAN+rVV10": {"on_each_member's_sign": {"agree": 1, "disagree": 1}, "on_each_pair's_order": {"agree": 1, "disagree": 0}, "mean_difference": 0.35, "mean_absolute_difference_as_percent_of_the_mean_size": 63.6, "mean_absolute_difference_in_changes_between_members_as_percent_of_their_mean_size": 10.9}, "RPBE against r²SCAN+rVV10": {"on_each_member's_sign": {"agree": 1, "disagree": 1}, "on_each_pair's_order": {"agree": 1, "disagree": 0}, "mean_difference": 1.08, "mean_absolute_difference_as_percent_of_the_mean_size": 197.3, "mean_absolute_difference_in_changes_between_members_as_percent_of_their_mean_size": 30.0}, "ωB97M-V on a cluster against r²SCAN+rVV10": {"on_each_member's_sign": {"agree": 1, "disagree": 0, "too_close_to_tell": 1}, "on_each_pair's_order": {"agree": 1, "disagree": 0}, "mean_difference": 0.185, "mean_absolute_difference_as_percent_of_the_mean_size": 33.6, "mean_absolute_difference_in_changes_between_members_as_percent_of_their_mean_size": 11.8}}}, {"quantity": "the adsorption energy, in eV", "methods_and_checks": ["Plane-wave PAW DFT on slabs in VASP 6.6.1, with no zero-point terms. A learned potential proposed the structures, r²SCAN+rVV10 converged them, and any other method is a single point on those. Where 17 saddles from the same search were set against experiments, mostly for small molecules on silicon and metals, r²SCAN+rVV10's energy from the gas was off by 0.38 eV on average (70% of their mean size), and too low in 16. Against seven measured activation energies of eliminations from silanes, halodisilanes and germanes in the gas, r²SCAN+rVV10 with zero-point terms was off by 0.18 eV on average (8%), and missed our mark on the changes between like reactions (0.28 eV off, or about 100% of their mean size). On those molecules ωB97M-V (7%) and CCSD(T) (5%) met our marks. The highest step of one atom's removal didn't predict the measured activation energies of eight whole etches of Si and SiO₂, and missed our mark. Three of those, all by halogens or their atoms, had a stage for which no path to a stable product was found, and the other five were off by 0.8 eV on average (about 80%). These checks, and any counts of repeated searches, are from calculations in our DFT code, another code. The quickest 26 of 28 steps that were searched afresh in both codes had the same sort of outcome, though in one a search found only a part of the path. Their r²SCAN+rVV10 barriers and other energies differed by a mean 0.018 eV (under 2%), and by at most 0.05 eV but for two reaction energies (0.13 and 0.28 eV), whose searches probably found different products. The other 2 weren't compared. RPBE has no dispersion term, so can put a state that dispersion binds, as it does a large adsorbed molecule, far too high. The methods' agreement is therefore also counted without it. A value “on a cluster” is a hybrid's on the slab, corrected to the named method on a cluster that is cut from it, and so isn't independent of that hybrid's."], "members": [{"member": "F", "r²SCAN+rVV10": -0.98, "CCSD(T) on a cluster": -0.74, "HSE06-D3(BJ)": -0.82, "rev-vdW-DF2": -0.84, "RPBE": -0.31, "ωB97M-V on a cluster": -0.79}, {"member": "Cl", "r²SCAN+rVV10": -0.66, "CCSD(T) on a cluster": -0.54, "HSE06-D3(BJ)": -0.61, "rev-vdW-DF2": -0.59, "RPBE": 0.01, "ωB97M-V on a cluster": -0.58}], "agreement": {"margin": 0.03, "all methods but CCSD(T) on a cluster and RPBE and ωB97M-V on a cluster": {"on_each_member's_sign": {"agree": 2, "disagree": 0}, "on_each_pair's_order": {"agree": 1, "disagree": 0}}, "all methods": {"on_each_member's_sign": {"agree": 1, "disagree": 0, "too_close_to_tell": 1}, "on_each_pair's_order": {"agree": 1, "disagree": 0}}, "HSE06-D3(BJ) against r²SCAN+rVV10": {"on_each_member's_sign": {"agree": 2, "disagree": 0}, "on_each_pair's_order": {"agree": 1, "disagree": 0}, "mean_difference": 0.105, "mean_absolute_difference_as_percent_of_the_mean_size": 12.8, "mean_absolute_difference_in_changes_between_members_as_percent_of_their_mean_size": 34.4}, "rev-vdW-DF2 against r²SCAN+rVV10": {"on_each_member's_sign": {"agree": 2, "disagree": 0}, "on_each_pair's_order": {"agree": 1, "disagree": 0}, "mean_difference": 0.105, "mean_absolute_difference_as_percent_of_the_mean_size": 12.8, "mean_absolute_difference_in_changes_between_members_as_percent_of_their_mean_size": 21.9}, "CCSD(T) on a cluster against r²SCAN+rVV10": {"on_each_member's_sign": {"agree": 2, "disagree": 0}, "on_each_pair's_order": {"agree": 1, "disagree": 0}, "mean_difference": 0.18, "mean_absolute_difference_as_percent_of_the_mean_size": 22.0, "mean_absolute_difference_in_changes_between_members_as_percent_of_their_mean_size": 37.5}, "RPBE against r²SCAN+rVV10": {"on_each_member's_sign": {"agree": 1, "disagree": 0, "too_close_to_tell": 1}, "on_each_pair's_order": {"agree": 1, "disagree": 0}, "mean_difference": 0.67, "mean_absolute_difference_as_percent_of_the_mean_size": 81.7, "mean_absolute_difference_in_changes_between_members_as_percent_of_their_mean_size": 0.0}, "ωB97M-V on a cluster against r²SCAN+rVV10": {"on_each_member's_sign": {"agree": 2, "disagree": 0}, "on_each_pair's_order": {"agree": 1, "disagree": 0}, "mean_difference": 0.135, "mean_absolute_difference_as_percent_of_the_mean_size": 16.5, "mean_absolute_difference_in_changes_between_members_as_percent_of_their_mean_size": 34.4}}}, {"quantity": "the reaction energy, in eV", "methods_and_checks": ["Plane-wave PAW DFT on slabs in VASP 6.6.1, with no zero-point terms. A learned potential proposed the structures, r²SCAN+rVV10 converged them, and any other method is a single point on those. Where 17 saddles from the same search were set against experiments, mostly for small molecules on silicon and metals, r²SCAN+rVV10's energy from the gas was off by 0.38 eV on average (70% of their mean size), and too low in 16. Against seven measured activation energies of eliminations from silanes, halodisilanes and germanes in the gas, r²SCAN+rVV10 with zero-point terms was off by 0.18 eV on average (8%), and missed our mark on the changes between like reactions (0.28 eV off, or about 100% of their mean size). On those molecules ωB97M-V (7%) and CCSD(T) (5%) met our marks. The highest step of one atom's removal didn't predict the measured activation energies of eight whole etches of Si and SiO₂, and missed our mark. Three of those, all by halogens or their atoms, had a stage for which no path to a stable product was found, and the other five were off by 0.8 eV on average (about 80%). These checks, and any counts of repeated searches, are from calculations in our DFT code, another code. The quickest 26 of 28 steps that were searched afresh in both codes had the same sort of outcome, though in one a search found only a part of the path. Their r²SCAN+rVV10 barriers and other energies differed by a mean 0.018 eV (under 2%), and by at most 0.05 eV but for two reaction energies (0.13 and 0.28 eV), whose searches probably found different products. The other 2 weren't compared. RPBE has no dispersion term, so can put a state that dispersion binds, as it does a large adsorbed molecule, far too high. The methods' agreement is therefore also counted without it. A value “on a cluster” is a hybrid's on the slab, corrected to the named method on a cluster that is cut from it, and so isn't independent of that hybrid's."], "members": [{"member": "F", "note": "It's to the lowest product found, which is at another bond or site than the path. The path's own is +0.03 eV in r²SCAN+rVV10.", "r²SCAN+rVV10": -0.4, "HSE06-D3(BJ)": -0.25, "rev-vdW-DF2": -0.3, "RPBE": -0.03}, {"member": "Cl", "note": "It's to the lowest product found, which is at another bond or site than the path. The path's own is +1.24 eV in r²SCAN+rVV10.", "r²SCAN+rVV10": 0.2, "HSE06-D3(BJ)": 0.25, "rev-vdW-DF2": 0.2, "RPBE": 0.73}], "agreement": {"margin": 0.03, "all methods but RPBE": {"on_each_member's_sign": {"agree": 2, "disagree": 0}, "on_each_pair's_order": {"agree": 1, "disagree": 0}}, "all methods": {"on_each_member's_sign": {"agree": 1, "disagree": 0, "too_close_to_tell": 1}, "on_each_pair's_order": {"agree": 1, "disagree": 0}}, "HSE06-D3(BJ) against r²SCAN+rVV10": {"on_each_member's_sign": {"agree": 2, "disagree": 0}, "on_each_pair's_order": {"agree": 1, "disagree": 0}, "mean_difference": 0.1, "mean_absolute_difference_as_percent_of_the_mean_size": 33.3, "mean_absolute_difference_in_changes_between_members_as_percent_of_their_mean_size": 16.7}, "rev-vdW-DF2 against r²SCAN+rVV10": {"on_each_member's_sign": {"agree": 2, "disagree": 0}, "on_each_pair's_order": {"agree": 1, "disagree": 0}, "mean_difference": 0.05, "mean_absolute_difference_as_percent_of_the_mean_size": 16.7, "mean_absolute_difference_in_changes_between_members_as_percent_of_their_mean_size": 16.7}, "RPBE against r²SCAN+rVV10": {"on_each_member's_sign": {"agree": 1, "disagree": 0, "too_close_to_tell": 1}, "on_each_pair's_order": {"agree": 1, "disagree": 0}, "mean_difference": 0.45, "mean_absolute_difference_as_percent_of_the_mean_size": 150.0, "mean_absolute_difference_in_changes_between_members_as_percent_of_their_mean_size": 26.7}}}]}